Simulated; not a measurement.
{"formula": "Cd3BeTe4", "space_group": "I-42m", "property": "point defect", "of": {"defect": "Li on Be's site"}, "method": {"name": "DD-RSH-CAM supercell at one k-point, with the atoms held where r²SCAN+rVV10 left them after a search in PBEsol, and corrected for its size", "program": "VASP 6.6.1, with our DFT code for the band gap and the permittivities, and pydefect 0.10.1 for the correction", "known_error": "Four deep acceptors' levels were 0.4 to 1.2 eV deeper than measured."}, "notes": ["Charges from +1 to −1 were calculated, in a supercell of 48 atoms whose images lie 11.8 Å apart. There, at one mean-value k-point, away from Γ, VASP relaxed eight defect structures with PBEsol, and then, with r²SCAN+rVV10, the best at each charge that the defect held. A relaxation stops, often at its first step in the second functional, once it is predicted to gain under 4 meV more in the first or 8 meV in the second, and that gain is counted. One that runs out of steps may have up to 50 meV left. The size correction (after Kumagai and Oba) uses a static permittivity of 10.1 to 10.4 by axis.", "The remaining notes are on the crystal's structure and ground state.", "The gap in r²SCAN+rVV10 is typically 20 to 30% too narrow, by our tests.", "With spin–orbit coupling a gap in r²SCAN+rVV10 is usually too narrow, so it needn't be nearer the real one than the gap without."], "caution": "Some of these results are doubtful; see the notes after them.", "structure": {"cell": {"a": 6.305, "c": 12.496}, "sites": [["Cd", "2a", 0, 0, 0], ["Cd", "4d", 0, 0.5, 0.25], ["Be", "2b", 0, 0, 0.5], ["Te", "8i", 0.2248, 0.2248, 0.3857]], "relaxed_in": "r²SCAN+rVV10", "starting_structure": "a calculated one from the Alexandria database"}, "values": {"stable_charges": null, "transition_levels": null}, "ground_state": {"method": "r²SCAN+rVV10", "program": "our DFT code", "energy_above_hull_meV_per_atom": 15, "magnetic_order": "none"}, "notes_on_the_results": {"notes": ["VASP then ran DD-RSH-CAM on two of the defect's structures and on the perfect cell, with the atoms held. Those are the states that were stable in r²SCAN or might become so, and the hybrid hasn't tested any other charge. The valence-band top is the perfect cell's highest level, moved by r²SCAN's step from its k-point to the true top, and the gap of 2.4 eV is DD-RSH-CAM's by our DFT code. These values leave out spin–orbit coupling, which narrows the ground state's gap by 0.27 eV. DD-RSH-CAM's share of exact exchange falls from 100% at short range to 13% at long range, which is the inverse of the crystal's electronic permittivity, and is half way between at 0.4 Å.", "Its levels in DD-RSH-CAM aren't settled, since at a charge of 0 a carrier has a wide orbital, which in so small a cell gains up to 0.2 eV too much by exchange with itself.", "Counting from the valence-band top, the study from r²SCAN+rVV10's energies, in HSE06's gap of 2.1 eV, has (0/−1) at 0.12 eV. That puts (0/−1) 1.94 eV below HSE06's conduction-band bottom.", "These further numbers aren't settled. By DD-RSH-CAM's own states, at 0 and −1, (0/−1) lies 0.34 eV above the valence-band top. The energy of so spread a hole depends on the cell. At its one k-point, the perfect crystal's highest filled level lies 0.12 eV below the valence-band top, and the hole gains up to 0.21 eV by exchange with itself."]}, "run_times": {"this_property": ["Our DFT code, r²SCAN DFPT permittivity and Born charges with their ground state (8 atoms, 75 k-points, 6×6×6 k-mesh for the density and further k-points of its own for the field's response): 26 s on 16 vCPUs (AMD EPYC).", "Our DFT code, RPA@r²SCAN dielectric matrix at one q-point with its ground state (8 atoms, 4 k-points, 1,036 empty bands, 150 eV screening cutoff): 32 s on 16 vCPUs (AMD EPYC).", "Our DFT code, DD-RSH-CAM single point (8 atoms, 75 k-points): 87 s on 16 vCPUs (AMD EPYC).", "Our DFT code, DD-RSH-CAM's screened stand-in single point with band energies (8 atoms, 75 k-points, bands at 2 k-points): 88 s on 16 vCPUs (AMD EPYC).", "Our DFT code, r²SCAN single point, 2 runs (8 atoms): 8 s (36 k-points) and 11 s (147 k-points) on 4 vCPUs (AMD EPYC).", "Our DFT code, r²SCAN single point with band energies, 2 runs (8 atoms, 36 k-points): 7 s (bands at 3 k-points) and 16 s (bands at 39 k-points) on 4 vCPUs (AMD EPYC).", "Our DFT code, HSE06 single point with band energies (8 atoms, 75 k-points, bands at 2 k-points): 69 s on 16 vCPUs (AMD EPYC).", "Our DFT code, r²SCAN single point with band energies (8 atoms, 75 k-points, bands at 4 k-points): 9 s on 4 vCPUs (AMD EPYC).", "Our DFT code, r²SCAN DFPT Γ-point phonons, permittivity and Born charges with their ground state (8 atoms, 75 k-points, 6×6×6 k-mesh for the density and further k-points of its own for the field's response): 51 s on 16 vCPUs (AMD EPYC).", "pydefect, finite-size charge corrections, 8 runs: 2 to 3 s each on 4 vCPUs (AMD EPYC), summing to 17 s.", "Its runs, timed or not, include those on the perfect crystal, and the semilocal search for the defect's structures."]}}